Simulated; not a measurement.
{"formula": "Mn2FeSn3", "space_group": "Cmmm", "property": "magnetic ground state among collinear orders", "method": {"name": "r²SCAN", "program": "dft", "known_error": "On metals of V to Ni other than oxides and halides in our tests, it told rightly whether a magnet has a net moment or is an antiferromagnet in 82 of 96, made strong magnets' net moments 14% too large on average, and gave moments to 13 of 22 that have no magnetic order. Its competing phases and elements may have used any of our builds. Put on one zero, their energies agreed within 0.13 meV per atom in nine of ten, but about one magnetic run in fifty ended in another state."}, "notes": ["The moments are spins alone, and a site's is that within a sphere whose radius is about 0.4 of its atom's shortest bond.", "A label such as Sn1 counts that element's sites, in the structure's order.", "The values with spin–orbit coupling rest on a further run, with no atom moved and the spins started along c. All the others leave it out.", "r²SCAN puts the magnetic metals Cr, Fe and Co too low in energy beside many of their compounds, so one that has been made can seem unstable, most of all where that element is among its competing phases. r²SCAN puts grey tin, the reference for Sn, about 0.1 eV per atom too far below white tin, the metal (against the real difference in Mehl et al., arXiv:2010.07168). So a metal's formation energy can be about 0.1 eV too high for each Sn atom, as our fit to measured intermetallics also finds, with a wide scatter. That changes its energy above the hull only where elemental Sn is a competing phase.", "Plain r²SCAN's moments in the antiferromagnetic metals that we tested were about right where the measured ones are large, but 1 to 2 μB too high where those are about 2 μB or less. Plain r²SCAN also gives moments, small or large, to many metals that have no magnetic order.", "r²SCAN's large moments on Mn made several metals' volumes over 5% too large in our tests."], "caution": "Some of these results are doubtful; see the notes after them.", "values": {"magnetic_order": "antiferromagnetic", "kind_of_order_is_decided_in_this_method": null, "net_moment_μB_per_formula_unit": 0.0, "site_moments_μB": {"Mn": [3.31, -3.31], "Fe": [2.54, -2.54], "Sn1": [0.04, -0.04]}, "with_spin_orbit": {"sizes_of_spin_moments_μB": {"Mn": 3.32, "Fe": 2.54}}, "without_it_on_the_same_k_points": {"sizes_of_spin_moments_μB": {"Mn": 3.32, "Fe": 2.54}}, "list_of_orders": [{"order": "parallel spins", "energy_meV_per_magnetic_atom": 0}, {"order": "spins opposed in none of the Fe–Mn pairs at 2.70 Å and half of the Mn–Mn pairs at 4.56 Å", "energy_meV_per_magnetic_atom": 18.0}, {"order": "spins opposed in none of the Fe–Mn pairs at 2.70 Å and all of the Mn–Mn pairs at 4.56 Å", "energy_meV_per_magnetic_atom": 18.8}, {"order": "spins opposed in all of the Fe–Mn pairs at 2.70 Å and all of the Mn–Mn pairs at 4.56 Å", "energy_meV_per_magnetic_atom": 165}, {"order": "Fe opposed to Mn (spins opposed in all of the Fe–Mn pairs at 2.70 Å and none of the Mn–Mn pairs at 4.56 Å)", "energy_meV_per_magnetic_atom": 258}]}, "structure": {"cell": {"a": 5.429, "b": 9.352, "c": 4.57}, "sites": [["Mn", "4e", 0.25, 0.25, 0], ["Fe", "2a", 0, 0, 0], ["Sn", "2b", 0.5, 0, 0], ["Sn", "4j", 0, 0.1644, 0.5]], "relaxed_in": "r²SCAN", "starting_structure": "a calculated one from the Open Quantum Materials Database"}, "ground_state": {"method": "r²SCAN", "program": "dft", "energy_above_hull_meV_per_atom": 18}, "notes_on_the_results": {"notes": ["By their coarse meshes of k-points, the list's energies can be several meV off.", "Spins are opposed in 1/4 of the Fe–Mn pairs at 2.70 Å and in half of the Mn–Mn pairs at 2.71 Å. The spins form (111) layers 1.6 Å apart, two up and two down.", "This is the lowest state found from ten collinear starts and from another calculation's result. The list's distances and energies, per Mn or Fe atom, are from rougher runs with fewer k-points, on the structure relaxed from parallel spins. The order that ends lowest has 1/4 of Fe–Mn at 2.70 Å and all of Mn–Mn at 4.56 Å opposed. With the two compared states relaxed and with the full k-points, this state lies 7.9 meV per Mn or Fe atom below parallel spins. The list leaves out further states.", "In its magnetic order, a distortion strains the crystal by up to 0.4% and shifts atoms by up to 0.07 Å, which is averaged out in the structure that is given.", "The search for the ground state also went on from the structure and moments of another calculation of this crystal, which had ended lower than its usual starts, and whose times aren't counted here. That calculation began from the same starting structure."]}}